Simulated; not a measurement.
{"formula": "La4O3N", "space_group": "Cmmm", "property": "electric field gradients and quadrupole couplings", "method": {"name": "r²SCAN", "program": "dft", "known_error": "In our tests on 74 crystals, 83 quadrupole couplings of various elements lay typically 10% from the measured ones, and within 25% four times in five, though small ones can be far off."}, "notes": ["The gradients are for atoms at rest. Vzz is the tensor's principal value of largest size. A coupling is the size of eQVzz/h, for the isotope's tabulated quadrupole moment Q (Stone, IAEA, INDC(NDS)-0833, 2021). A site's number counts its element's sites in the structure's order."], "caution": "Some of these results are doubtful; see the notes after them.", "structure": {"cell": {"a": 7.335, "b": 10.356, "c": 3.666}, "sites": [["La", "4g", 0.2465, 0, 0], ["La", "4j", 0, 0.2476, 0.5], ["O", "2c", 0.5, 0, 0.5], ["O", "4e", 0.25, 0.25, 0], ["N", "2d", 0, 0, 0.5]], "relaxed_in": "r²SCAN", "starting_structure": "a guess, made by putting other elements into another crystal's structure, and relaxing or resizing it with learned potentials"}, "values": {"sites": {"La1": {"Vzz_1e21_V_per_m2": 6.55, "asymmetry": 0.13, "isotope": "139La", "quadrupole_coupling_size_MHz": 32.6, "highest_NQR_line_MHz": 6.98}, "La2": {"Vzz_1e21_V_per_m2": -6.86, "asymmetry": 0.01, "isotope": "139La", "quadrupole_coupling_size_MHz": 34.2, "highest_NQR_line_MHz": 7.32}, "O1": {"Vzz_1e21_V_per_m2": -0.25, "asymmetry": 0.85, "isotope": "17O", "quadrupole_coupling_size_MHz": 0.152, "highest_NQR_line_MHz": 0.041}, "O2": {"Vzz_1e21_V_per_m2": -0.36, "asymmetry": 0.2, "isotope": "17O", "quadrupole_coupling_size_MHz": 0.224, "highest_NQR_line_MHz": 0.067}, "N": {"Vzz_1e21_V_per_m2": -0.13, "asymmetry": 0.28, "Vzz_axis": "along c", "isotope": "14N", "quadrupole_coupling_size_MHz": 0.063, "highest_NQR_line_MHz": 0.051}}}, "ground_state": {"method": "r²SCAN", "program": "dft", "energy_above_hull_meV_per_atom": 3, "magnetic_order": "none"}, "notes_on_the_results": {"notes": ["At N, a coarser mesh of k-points changes the gradient by 8%.", "By Löwdin's projections, N's p orbital along the axis of Vzz holds 1.37 electrons, and the two across it 1.36 each on average. These counts move charge from anions to cations, so they compare only between sites with like neighbours, and to about 0.03 electron. In our tests an imbalance of under 0.2 electron followed the gradient poorly.", "At La1, La2, O1 and O2, a coarser mesh of k-points may change the gradient by up to a quarter, or by 0.04 × 10²¹ V/m² where it is small.", "Where the asymmetry is near 1, Vzz's sign and axis say little.", "The remaining notes are on the crystal's structure and ground state.", "Learned potentials relaxed some other structures of this formula and put them higher, and DFT didn't calculate them, so one may still be lower."]}, "run_times": {"this_property": ["r²SCAN single point with electric field gradients, 2 runs (8 atoms): 11 s (1,296 k-points) and 13 s (2,662 k-points) on 16 vCPUs (AMD EPYC).", "r²SCAN single point (8 atoms, 600 k-points): 25 s on 4 vCPUs (AMD EPYC).", "Together these used 8.1 vCPU-minutes."]}}